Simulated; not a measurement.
{"formula": "MgS", "space_group": "Fm-3m", "property": "the optical frequencies, with the atoms that move in each", "method": {"name": "lattice dynamics at Γ, starting from the crystal as relaxed in optB86b-vdW", "program": "VASP 6.6.1", "run_in": "optB86b-vdW", "as_run": ["VASP calculated the vibrations at Γ from displacements in optB86b-vdW, for the relaxed crystal."], "in_general": "The harmonic frequencies at the zone centre of the primitive cell are calculated in the ground state's own method and magnetic order, for a metal or an insulator. They leave out the longitudinal shift, anharmonicity and the rest of the zone, so they can't show that a crystal is stable. Against 15 or more crystals' measurements, r²SCAN's and HSE06's highest frequency was typically 2 or 3% off, more if soft. Our DFT code gives the force constants, or VASP the forces on displaced atoms, from which our own scripts take them. The scripts impose the crystal's symmetry and the acoustic sum rule, and find the modes."}, "notes": ["VASP calculated the vibrations at Γ from displacements in optB86b-vdW, for the relaxed crystal."], "structure": {"cell": {"a": 5.205}, "sites": [["Mg", "4a", 0, 0, 0], ["S", "4b", 0.5, 0.5, 0.5]], "relaxed_in": "optB86b-vdW", "starting_structure": "a measured one from the Crystallography Open Database"}, "values": {"lowest_optical_vibration_at_Γ_in_cm⁻¹": 237, "highest_vibration_at_Γ_without_the_longitudinal_shift_in_cm⁻¹": 237}, "notes_on_the_results": {"notes": ["Optical vibrations at Γ in cm⁻¹: 237 (×3). Its kinetic energy is 57% Mg and 43% S. In a polar crystal these are the transverse frequencies.", "Each element's frequency in cm⁻¹, if one of its atoms moved in every primitive cell, all in step, with the other atoms held, as a root mean square over sites and directions: Mg 179 and S 156. That leaves out the forces between an atom and its own copies, the nearest 3.7 Å away, so an atom that moved alone could be far faster. The root mean square of all the frequencies at Γ, with the three acoustic ones as zero, is 168 cm⁻¹."]}, "run_times": {"this_calculation": ["VASP, optB86b-vdW forces in one displaced cell for Γ phonons, 2 runs (2 atoms, 6×6×6 k-mesh): 16 to 23 s each on 16 vCPUs (AMD EPYC)."]}}